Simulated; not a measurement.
{"formula": "MgV4O10·4H2O", "space_group": "P-1", "property": "surface energy and band edges", "of": {"face": "(0 0 1)", "terminations": ["H, with O at 0.62 Å beneath it as cut", "O, with H at 0.17 Å and O at 0.52 Å beneath it as cut"]}, "method": {"name": "r²SCAN+U (U = 1 eV on V) on a slab", "program": "dft"}, "notes": ["The cut breaks 2.5 Mg–O (2.01 Å) and 2.5 O–H (0.97 Å) bonds per nm², besides 7.5 H···O (1.83 to 2.12 Å) hydrogen bonds, for the two new faces together.", "The slab's two sides differ, so its energy and stress are their means, and any pair of numbers is in the order of the terminations.", "With a U, the d or f electrons at a face may have several states, and no other was sought.", "The slab is bare and stoichiometric. A learned potential (PET-OMat) chose its cut.", "The remaining notes are on the crystal's structure and ground state.", "r²SCAN+U can choose the wrong magnetic order, or give one to a crystal that really has none.", "A U can give moments to a compound with one d electron that really has none, as it does the metal SrVO₃, and VO₂, whose ions really pair."], "caution": "Some of these results are doubtful; see the notes after them.", "values": {"mean_surface_energy_J_per_m2": null, "ionisation_energy_eV": null, "electron_affinity_eV": null}, "structure": {"cell": {"a": 6.292, "b": 6.467, "c": 7.958, "alpha": 85.46, "beta": 67.28, "gamma": 78.93}, "sites": [["Mg", "1a", 0, 0, 0], ["V", "2i", 0.226, 0.3388, 0.3994], ["V", "2i", 0.2756, 0.8202, 0.5328], ["O", "2i", 0.1146, 0.6279, 0.51], ["O", "2i", 0.1415, 0.282, 0.9177], ["O", "2i", 0.1735, 0.8914, 0.7448], ["O", "2i", 0.2497, 0.0331, 0.3949], ["O", "2i", 0.2777, 0.8701, 0.0687], ["O", "2i", 0.3423, 0.3857, 0.1847], ["O", "2i", 0.4324, 0.2899, 0.5314], ["H", "2i", 0.1889, 0.3562, 0.9948], ["H", "2i", 0.2498, 0.2948, 0.7928], ["H", "2i", 0.3059, 0.9236, 0.1674], ["H", "2i", 0.415, 0.7735, -0.0062]], "relaxed_in": "r²SCAN+U (U = 1 eV on V)", "starting_structure": "a calculated one from the Materials Project", "slab": {"atoms": 81, "thickness_A": 22.0, "surface_cell": {"a": 6.29, "b": 6.47, "gamma": 78.9}}}, "ground_state": {"method": "r²SCAN+U", "program": "dft", "energy_above_hull_meV_per_atom": 0, "magnetic_order": "ferromagnetic", "kind_of_order_is_decided_in_this_method": false}, "notes_on_the_results": {"notes": ["As cut, the slab has an electric field inside, from a polar cut or from charge that passes between its sides, and it wasn't relaxed. Another termination of this face needn't have one. Such a field tilts a slab's levels, and makes its energy depend on its thickness. So its figures are unreliable, and none is given as a value.", "The remaining notes are on the crystal's structure and ground state.", "The magnetic order is undecided, since the lowest states are too close to rank with confidence.", "The gap depends on the order: in r²SCAN+U and on the same k-points, another state, with opposed spins and no net moment, has a gap that is 0.21 eV wider."], "on_the_method": {"known_error": "None applies, since it gives no value."}}, "run_times": {"this_property": ["The learned potential PET-OMat, first guess at the structure, which DFT may not use (27 atoms): 12 s on 4 vCPUs (AMD EPYC).", "The learned potential PET-OMat, screening and relaxations of candidate slabs, 5 runs: from 2.4 min (at most 96 atoms, 1 face) to 9.6 min (at most 96 atoms, 12 faces) on 16 vCPUs, summing to 24 min.", "r²SCAN+U relaxation in a fixed cell, 9 runs (spin-polarised): from 30 s (27 atoms, 60 k-points, 7 steps) to 2.1 min (81 atoms, 9 k-points, cell with vacuum, 8 steps) on 16 vCPUs, summing to 12 min.", "r²SCAN+U single point, 17 runs (spin-polarised): from 10 s (27 atoms, 60 k-points) to 10 min (81 atoms, 16 k-points, cell with vacuum) on 16 vCPUs, summing to 36 min.", "r²SCAN+U single point (81 atoms, 81 k-points, spin-polarised, cell with vacuum): 13 min on 32 vCPUs (AMD EPYC).", "r²SCAN+U single point with band energies, 4 runs (spin-polarised): from 29 s (27 atoms, 36 k-points, bands at 1 k-point) to 1.9 min (81 atoms, 12 k-points, bands at 20 k-points, cell with vacuum) on 16 vCPUs, summing to 6.0 min.", "HSE06 single point with band energies (27 atoms, 36 k-points, bands at 3 k-points, spin-polarised): 57 s on 16 vCPUs (AMD EPYC).", "HSE06 single point, 3 runs (54 atoms, 4 k-points, spin-polarised, cell with vacuum): 23 to 38 min each on 16 vCPUs, summing to 91 min.", "Together these used 52 vCPU-hours.", "These runs were for 5 cuts of its faces together."]}}